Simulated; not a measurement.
{"formula": "CaAg8Zn4", "space_group": "I4/mmm", "property": "phonon-limited electrical resistivity", "method": {"name": "Harmonic phonons and their coupling to the electrons by linear response in r²SCAN, without spin–orbit coupling, and then the Boltzmann equation, whose result our own script scales to the converged plasma energy", "program": "dft", "known_error": "In our tests it gave 0.35 to 1.6 times the measured resistivities of 37 compounds, and typically 0.85 times."}, "notes": ["The mesh of phonons stands for a supercell 16 Å wide. The electrons' smearing of 0.4 eV, with which the phonons were calculated, can hide a weak charge-density wave. For the sums over the Fermi surface, the phonons and their coupling were interpolated onto a much denser mesh.", "The resistivity that is given without an axis is the inverse of the conductivity's mean over directions, the mean free path is a mean too, and the plasma energy a root mean square.", "In our tests on 20 superconductors, λ in r²SCAN was typically 1.5 times the value inferred from experiment."], "values": {"resistivity_300K_microohm_cm": 8.3, "resistivity_by_axis_300K_microohm_cm": {"a": 8.6, "c": 7.9}, "resistivity_rise_300K_percent_per_K": 0.35, "resistivity_77K_microohm_cm": 1.6, "resistivity_of_8nm_wire_along_best_of_three_axes_300K_microohm_cm": 17, "current_weighted_mean_free_path_300K_nm": 14, "drude_lifetime_300K_fs": 13, "electronic_thermal_conductivity_by_wiedemann_franz_300K_W_per_m_K": 88, "plasma_energy_eV": 6.7, "plasma_energy_by_axis_eV": {"a": 6.6, "c": 6.9}, "root_mean_square_fermi_speed_1e6_m_per_s": 0.97, "states_of_both_spins_at_fermi_level_per_eV_per_atom": 0.31, "electron_phonon_coupling_lambda": 0.31, "transport_electron_phonon_coupling": 0.31, "phonon_energy_below_which_half_of_the_transport_coupling_lies_meV": 11, "phonon_energy_below_which_half_of_the_resistivity_at_77K_lies_meV": 9.8}, "structure": {"cell": {"a": 9.328, "c": 5.196}, "sites": [["Ca", "2a", 0, 0, 0], ["Ag", "8i", 0.3487, 0, 0], ["Ag", "8j", 0.2818, 0.5, 0], ["Zn", "8f", 0.25, 0.25, 0.25]], "relaxed_in": "r²SCAN", "starting_structure": "a calculated one from the Open Quantum Materials Database"}, "ground_state": {"method": "r²SCAN", "program": "dft", "energy_above_hull_meV_per_atom": 0, "magnetic_order": "none"}, "notes_on_the_results": {"notes": ["In μΩ cm, the resistivity is 1207 times the transport coupling, λ_tr, over the square of the plasma energy in eV, times 0.98 for how fully 300 K excites the phonons, and times 1.00 for the rest: the current favours the states that scatter least, and the bands change within kT of the Fermi level. The rise with temperature and the value at 77 K are by Ziman's formula, which at 77 K lay 10 to 80% above the full Boltzmann equation in our tests.", "The wire is a square one along c, the best of three directions at right angles, whose walls scatter every electron diffusely. Wires in other directions may differ: in our two tests on cubic metals, they gave up to 7% more in NiAl, and about twice as much in ReO₃.", "The mean free path isn't scaled to the converged plasma energy, and its convergence with the mesh for the Fermi surface wasn't checked. With an eighth of the points on the mesh for the Fermi surface, the resistivity comes out 1% lower, and the wire's differs by under 1%. The full mesh's density of states is within 3% of the converged one. The phonons' own mesh wasn't refined. The phonons were calculated directly at none of the wavevectors that would double the primitive cell, so an instability there could be missed."]}, "run_times": {"this_property": ["r²SCAN single point, 2 runs (13 atoms): 10 s (45 k-points) and 37 s (384 k-points) on 4 vCPUs (Intel Xeon).", "r²SCAN relaxation (13 atoms, 160 k-points, 2 steps): 10 s on 16 vCPUs (Intel Xeon).", "r²SCAN DFPT electron–phonon coupling with its ground state, Boltzmann resistivity and Eliashberg equations (13 atoms, 6×6×6 k-mesh, 3×3×3 q-mesh, 16×16×16 fine k- and q-mesh): 29 min on 60 vCPUs (Intel Xeon).", "Together these used 29 vCPU-hours."]}}